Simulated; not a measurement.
{"material": "amorphous SiO₂/largely crystalline HfO₂ with an oxide layer of 75% V and 25% Ge", "family": "dipole layers between amorphous silica and largely crystalline hafnia", "design": {"dopant": "Ge", "codopant": "V", "share": 75}, "added_cations_1e14_per_cm2": {"Ge": 1.81, "V": 5.44}, "method": "Learned potentials made this structure. NEP89 quenched the two films, and PET-MAD relaxed them, and then, with every mass set to 25 u, melted the middle of the stack at 5000 K, held it at 3200 K for 4.5 ps, cooled it to 1400 K in 9 ps and then to 100 K, and relaxed it. r²SCAN at 500 eV (PAW, Γ point, dipole correction) then relaxed it for up to 12 steps, towards 0.12 eV/Å. Atoms tagged 0 stayed where the potentials put them, and those tagged 2 moved as one body. The undoped stacks' and crystalline oxides' values were calculated beforehand in the DFT code, with the same PAW files. A threshold shift is the vacuum step of a blank, which is the same stack with a layer of HfO₂, less this stack's.", "check_against_measurements": "This method missed its check: for six elements, differences between mean shifts were 0.32 V off, where 0.25 was allowed and predicting no change gives 0.44. That supports a large change's direction, and not its size. The other quantities are unchecked. No measured shift was compared for Ge. No measured shift was compared for V.", "limits": "There is no silicon channel, gate metal or fixed charge, and the layer was put at the interface by hand. The potentials have no explicit long-range electrostatics. PET-MAD's energies favour large dipoles more than r²SCAN's do, so it probably exaggerates differences between layers. The slab's free faces can set its gap. The melt's height is fixed by an assumed volume for each oxide, which the added thickness mostly repeats.", "note": "This is one small glass. Its step scatters from glass to glass by 0.6 to 1.2 V, depending on the layer, so only the mean of many is a prediction. A state's shares are as the DFT code divides it among the atoms, and another division would give other shares.", "zero_of_the_shifts": "The blank only adds HfO₂ to HfO₂, which should shift nothing, yet its vacuum step lies 0.26 ± 0.05 V from that of the stack with no layer, for an unknown cause. So the zero of these shifts is unsure by about that much, and those from the blank were mostly more negative than the measured ones.", "threshold_shift_of_all_cells_V": {"mean": -0.283, "standard_error": 0.065, "cells": 126, "mean_from_the_stack_with_no_layer": -0.012}, "r2SCAN": {"vacuum_step_hafnia_less_silica_eV": -1.482, "slab_gap_eV": 1.716, "highest_filled_state_shares": {"Si": 0.0, "O": 0.94, "Hf": 0.03, "Ge": 0.02, "V": 0.01}, "lowest_empty_state_shares": {"Si": 0.0, "O": 0.27, "Hf": 0.02, "Ge": 0.01, "V": 0.71}, "threshold_shift_V": -0.601, "largest_force_left_eV_per_angstrom": 0.094, "dopants": {"Ge": {"effective_coordination_number": 4.29, "oxygen_bond_angstrom": 1.783, "share_of_its_oxygens_on_Si": 0.22, "share_of_its_oxygens_on_Hf": 0.56}, "V": {"effective_coordination_number": 3.87, "oxygen_bond_angstrom": 1.719, "share_of_its_oxygens_on_Si": 0.21, "share_of_its_oxygens_on_Hf": 0.54}}, "Si_O_Si_bridges": 44, "oxygens_on_one_Si": 8, "O_O_bonds": 0}, "structure_from_the_learned_potentials": {"cell_angstrom": [10.5, 10.5, 30.0], "elements": "Si Si Si O O Si O Si O O O O O Si O Si O Si O O O Si O O Si O O O O O Si Si Si O Si Si O Si O O O O Si O Si O O O O O Si Si O O O Si Si O O O Si O O Si O O O O O O O O Hf O O O Hf O O O O O O O O O O O Hf Hf O O O O Hf O Hf Hf Hf Hf Hf O O O O Hf O Hf O Hf Hf O O O O Hf O O Hf O Hf Hf Hf O O Hf Hf O Hf Hf O O O O Hf O O O O O O O O O O O O Ge O Ge O O O V V O O V O O V O O O V O O O V O O", "tags": "100000100111101010100010000011111100110000011010001111111110111101101000122212212212222111111221112121211212122211211122211221112212212111221221111111111111111111111111111", "positions_angstrom": [[4.79, 5.467, 11.366], [4.351, 6.326, 8.918], [2.448, 8.462, 8.069], [2.838, 4.144, 6.229], [7.627, 9.33, 5.371], [5.653, 1.527, 7.818], [5.204, 0.72, 9.112], [7.677, 0.293, 6.065], [6.146, 0.677, 6.499], [9.964, 5.751, 12.509], [5.965, 6.363, 12.101], [4.144, 4.318, 12.275], [9.044, 8.182, 13.776], [7.079, 5.138, 6.171], [8.726, 10.156, 11.922], [1.261, 4.443, 6.479], [1.651, 4.11, 10.751], [0.442, 7.311, 6.419], [5.009, 9.228, 10.768], [1.574, 8.473, 6.685], [0.241, 3.421, 5.677], [9.214, 2.897, 5.994], [7.852, 4.456, 12.013], [8.537, 1.519, 5.335], [8.112, 7.9, 6.001], [5.745, 7.101, 8.759], [7.882, 7.853, 7.622], [10.353, 6.924, 7.87], [9.663, 4.231, 10.182], [0.608, 0.201, 11.108], [0.12, 7.646, 9.341], [9.642, 10.257, 10.622], [7.062, 5.55, 11.161], [0.563, 6.316, 10.12], [7.291, 6.694, 8.611], [4.309, 4.074, 6.907], [5.22, 0.586, 12.635], [8.26, 9.497, 13.301], [3.362, 9.729, 8.417], [4.557, 2.524, 7.22], [8.149, 4.062, 5.61], [8.451, 0.153, 7.483], [8.473, 1.536, 8.352], [9.582, 8.76, 9.921], [4.161, 10.216, 9.754], [7.405, 5.312, 7.763], [1.458, 8.528, 9.316], [3.285, 7.091, 7.983], [7.002, 2.208, 8.421], [9.685, 7.836, 5.567], [5.306, 9.438, 12.368], [9.434, 4.404, 11.806], [7.898, 6.48, 10.11], [1.188, 7.758, 13.032], [10.278, 3.202, 12.477], [1.988, 0.606, 11.798], [3.225, 9.615, 14.188], [9.086, 1.005, 9.749], [2.236, 10.338, 13.165], [4.376, 4.826, 8.342], [1.358, 3.49, 12.232], [5.88, 4.729, 10.375], [2.137, 2.122, 12.312], [0.616, 4.761, 9.654], [0.984, 4.418, 8.098], [6.604, 2.529, 13.629], [4.172, 8.662, 13.245], [9.368, 2.627, 7.592], [7.163, 7.641, 18.548], [7.318, 6.586, 5.437], [1.026, 5.926, 5.841], [5.529, 4.662, 5.982], [1.152, 9.964, 20.503], [3.732, 6.281, 22.843], [6.219, 1.035, 24.602], [3.732, 9.78, 22.845], [0.678, 2.796, 20.537], [6.261, 6.281, 22.645], [1.014, 6.277, 22.666], [7.028, 9.075, 16.206], [6.218, 4.532, 24.599], [3.419, 1.027, 24.663], [2.198, 6.058, 18.96], [8.659, 8.029, 24.665], [0.973, 4.528, 24.622], [6.219, 8.037, 24.595], [8.988, 2.774, 22.851], [10.275, 10.036, 18.988], [3.836, 0.726, 19.367], [6.389, 6.29, 20.402], [3.113, 0.467, 10.68], [2.029, 1.417, 19.919], [9.251, 2.549, 15.756], [6.261, 9.788, 22.641], [2.27, 6.278, 24.246], [10.198, 4.52, 21.048], [4.569, 6.116, 16.735], [6.301, 9.544, 20.57], [10.106, 1.026, 23.145], [9.171, 8.159, 19.352], [7.512, 9.779, 24.23], [4.94, 4.638, 21.009], [1.015, 9.779, 22.665], [8.42, 4.359, 17.631], [5.178, 7.975, 20.99], [2.27, 2.776, 24.245], [8.506, 0.174, 14.407], [10.103, 4.526, 23.148], [3.402, 10.456, 17.512], [7.511, 6.279, 24.232], [2.27, 9.778, 24.246], [8.988, 9.777, 22.849], [4.551, 8.277, 16.928], [8.136, 9.96, 19.877], [6.263, 2.777, 22.643], [6.248, 2.983, 20.528], [3.782, 4.404, 17.249], [9.286, 7.688, 17.13], [7.511, 2.775, 24.232], [3.419, 8.028, 24.662], [4.85, 4.53, 23.126], [0.958, 6.017, 20.504], [3.694, 4.587, 19.211], [1.016, 2.772, 22.663], [3.734, 2.779, 22.847], [5.38, 10.113, 16.775], [0.79, 6.549, 17.247], [10.126, 6.37, 19.059], [4.849, 8.032, 23.124], [4.851, 1.03, 23.125], [2.146, 4.163, 20.508], [0.975, 8.03, 24.623], [8.657, 4.525, 24.663], [10.117, 2.401, 18.728], [10.104, 8.028, 23.148], [4.683, 2.7, 19.239], [10.252, 1.019, 21.062], [8.388, 0.671, 17.429], [0.975, 1.03, 24.623], [8.661, 1.025, 24.664], [7.356, 4.574, 20.256], [8.989, 6.278, 22.853], [3.418, 4.53, 24.661], [6.639, 6.347, 16.211], [0.178, 8.088, 20.89], [4.287, 5.459, 14.714], [5.225, 0.875, 21.018], [2.761, 8.711, 16.98], [2.677, 6.82, 16.51], [8.162, 1.208, 15.726], [7.821, 7.73, 20.827], [5.096, 6.026, 18.779], [1.359, 8.443, 17.964], [3.578, 4.236, 13.901], [7.565, 7.594, 16.878], [0.516, 4.465, 17.078], [4.374, 0.023, 14.98], [10.429, 7.039, 13.669], [3.785, 6.312, 10.45], [4.061, 2.67, 14.47], [8.944, 0.847, 19.051], [0.249, 6.501, 15.25], [5.676, 10.299, 18.752], [3.02, 9.596, 20.177], [9.676, 3.469, 17.276], [6.729, 9.045, 13.005], [7.798, 1.864, 19.822], [6.376, 1.268, 15.78], [5.424, 1.583, 14.092], [1.88, 4.398, 13.528], [2.259, 9.094, 15.341]]}, "structure_after_r2SCAN": {"cell_angstrom": [10.5, 10.5, 30.0], "elements": "Si Si Si O O Si O Si O O O O O Si O Si O Si O O O Si O O Si O O O O O Si Si Si O Si Si O Si O O O O Si O Si O O O O O Si Si O O O Si Si O O O Si O O Si O O O O O O O O Hf O O O Hf O O O O O O O O O O O Hf Hf O O O O Hf O Hf Hf Hf Hf Hf O O O O Hf O Hf O Hf Hf O O O O Hf O O Hf O Hf Hf Hf O O Hf Hf O Hf Hf O O O O Hf O O O O O O O O O O O O Ge O Ge O O O V V O O V O O V O O O V O O O V O O", "tags": "100000100111101010100010000011111100110000011010001111111110111101101000122212212212222111111221112121211212122211211122211221112212212111221221111111111111111111111111111", "positions_angstrom": [[4.722, 5.35, 11.369], [4.351, 6.326, 8.918], [2.448, 8.462, 8.069], [2.838, 4.144, 6.229], [7.627, 9.33, 5.371], [5.653, 1.527, 7.818], [5.175, 0.739, 9.123], [7.677, 0.293, 6.065], [6.146, 0.677, 6.499], [9.932, 5.38, 12.489], [5.929, 6.179, 12.126], [4.031, 4.215, 12.27], [9.135, 7.908, 13.419], [7.079, 5.138, 6.171], [8.672, 10.122, 11.969], [1.261, 4.443, 6.479], [1.558, 3.978, 10.751], [0.442, 7.311, 6.419], [5.057, 9.145, 10.707], [1.574, 8.473, 6.685], [0.241, 3.421, 5.677], [9.214, 2.897, 5.994], [7.762, 4.225, 11.913], [8.537, 1.519, 5.335], [8.112, 7.9, 6.001], [5.745, 7.101, 8.759], [7.882, 7.853, 7.622], [10.353, 6.924, 7.87], [9.601, 4.099, 10.082], [0.566, 0.09, 11.06], [0.11, 7.599, 9.358], [9.568, 10.202, 10.64], [7.0, 5.398, 11.129], [0.475, 6.24, 10.134], [7.291, 6.694, 8.611], [4.309, 4.074, 6.907], [5.212, 0.333, 12.752], [8.217, 9.205, 13.219], [3.362, 9.729, 8.417], [4.557, 2.524, 7.22], [8.149, 4.062, 5.61], [8.451, 0.153, 7.483], [8.473, 1.536, 8.352], [9.547, 8.702, 9.928], [4.186, 10.165, 9.754], [7.405, 5.312, 7.763], [1.465, 8.456, 9.33], [3.285, 7.091, 7.983], [7.002, 2.208, 8.421], [9.685, 7.836, 5.567], [5.275, 9.227, 12.333], [9.336, 4.114, 11.704], [7.84, 6.382, 10.124], [1.296, 7.151, 13.146], [10.166, 2.864, 12.309], [1.936, 0.407, 11.803], [3.069, 9.271, 14.129], [9.032, 0.964, 9.763], [2.077, 10.07, 13.151], [4.376, 4.826, 8.342], [1.241, 3.251, 12.181], [5.791, 4.613, 10.354], [2.104, 1.932, 12.284], [0.563, 4.69, 9.651], [0.984, 4.418, 8.098], [6.564, 2.205, 13.902], [4.088, 8.45, 13.129], [9.368, 2.627, 7.592], [6.607, 7.388, 18.532], [7.318, 6.586, 5.437], [1.026, 5.926, 5.841], [5.529, 4.662, 5.982], [0.59, 9.249, 20.66], [3.085, 5.553, 22.968], [5.572, 0.307, 24.727], [3.085, 9.053, 22.97], [0.113, 2.112, 20.669], [5.615, 5.554, 22.77], [0.368, 5.549, 22.791], [6.576, 8.572, 16.11], [5.571, 3.804, 24.724], [2.773, 0.299, 24.788], [1.682, 5.543, 19.124], [8.012, 7.301, 24.79], [0.327, 3.8, 24.747], [5.572, 7.31, 24.72], [8.342, 2.046, 22.976], [9.734, 9.244, 19.176], [3.225, 0.025, 19.429], [5.758, 5.527, 20.63], [3.116, 0.273, 10.747], [1.482, 0.666, 20.25], [9.022, 1.822, 16.001], [5.614, 9.06, 22.766], [1.624, 5.55, 24.371], [9.607, 3.823, 21.174], [4.164, 5.586, 16.884], [5.682, 8.82, 20.65], [9.459, 0.298, 23.27], [8.58, 7.496, 19.448], [6.865, 9.051, 24.355], [4.272, 3.914, 21.132], [0.369, 9.051, 22.79], [7.917, 3.619, 17.735], [4.551, 7.266, 21.128], [1.624, 2.049, 24.37], [8.328, -0.408, 14.575], [9.456, 3.798, 23.273], [2.944, 9.901, 17.507], [6.865, 5.551, 24.357], [1.624, 9.05, 24.371], [8.341, 9.049, 22.974], [4.163, 7.759, 16.919], [7.591, 9.297, 20.187], [5.616, 2.049, 22.768], [5.555, 2.242, 20.644], [3.321, 3.87, 17.319], [8.782, 7.111, 17.229], [6.864, 2.047, 24.357], [2.772, 7.3, 24.787], [4.203, 3.803, 23.251], [0.351, 5.342, 20.598], [3.119, 3.99, 19.263], [0.369, 2.045, 22.788], [3.087, 2.052, 22.972], [4.972, 9.609, 16.842], [0.328, 6.041, 17.304], [9.611, 5.772, 19.112], [4.202, 7.304, 23.249], [4.204, 0.303, 23.25], [1.524, 3.487, 20.469], [0.328, 7.302, 24.748], [8.011, 3.797, 24.788], [9.621, 1.731, 18.887], [9.458, 7.301, 23.273], [4.015, 2.027, 19.323], [9.566, 0.334, 21.136], [7.974, -0.063, 17.667], [0.328, 0.302, 24.748], [8.014, 0.297, 24.789], [6.702, 3.807, 20.413], [8.342, 5.55, 22.978], [2.771, 3.802, 24.786], [6.215, 5.794, 16.37], [-0.454, 7.359, 21.06], [3.996, 5.147, 14.795], [4.585, 0.159, 21.125], [2.349, 8.158, 16.877], [2.277, 6.262, 16.635], [7.91, 0.5, 15.967], [7.178, 6.951, 20.851], [4.589, 5.427, 18.935], [0.84, 7.984, 17.711], [3.435, 3.94, 13.866], [7.079, 7.136, 16.913], [0.045, 3.937, 17.241], [4.11, -0.311, 15.028], [10.381, 6.648, 13.65], [3.774, 6.267, 10.451], [3.971, 2.402, 14.463], [8.409, 0.174, 19.363], [-0.102, 6.117, 15.282], [5.128, 9.699, 18.866], [2.4, 8.834, 20.125], [9.27, 2.85, 17.452], [6.707, 8.734, 12.868], [7.174, 1.189, 19.92], [6.143, 0.753, 15.925], [5.34, 1.267, 14.248], [1.728, 4.091, 13.53], [2.12, 8.551, 15.186]]}, "run_times": ["melt and quench of 2 cells with the learned potential PET-MAD, 64 runs (171 atoms): 2,425 to 5,981 s each on 4 vCPUs (AMD EPYC, Intel Xeon).", "r²SCAN relaxation, 128 runs (171 atoms): 120 to 1,253 s each on 16 vCPUs (AMD EPYC, Intel Xeon).", "HSE06 single point, 4 runs (171 atoms): 640 to 1,909 s each on 16 vCPUs (AMD EPYC, Intel Xeon)."]}